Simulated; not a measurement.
{"series": "N on Sb's site in different crystals, at a charge of 0, as a scatterer of heat", "what_changes": "the host, in order of its own conductivity", "about": "These values are gathered from the members' own records, and the series may have further members that aren't given here. A pair of members is compared in the methods that have both. The methods disagree on it if two put it in opposite orders, each by more than any stated margin, and it's otherwise too close to tell if one is within that margin. Signs are counted likewise. A percentage is null where the mean size is within the margin. Agreement between methods doesn't show that they're right.", "quantities": [{"quantity": "the thermal resistivity that 1e20 defects per cm³ add at 300 K, in m K/kW", "methods_and_checks": ["Each value is from VASP's force constants in that method, our T-matrix for one defect, and phono3py's Boltzmann equation, with our own sum over the three lowest branches. HSE06 and PBEsol take part of their force constants from r²SCAN, so the three aren't independent. Scattering by free carriers is left out, and for dopants that give them the measured added resistivity is typically four times r²SCAN's. For other impurities r²SCAN's is typically off by a factor of 1.6, either way. Both missed our pass mark of 1.5. Defects nearly always lower the conductivity, so the tally of signs says little here."]}, {"quantity": "the fall in the conductivity, as a mean over directions, at 300 K with 1e20 defects per cm³, in per cent", "methods_and_checks": ["Each value is from VASP's force constants in that method, our T-matrix for one defect, and phono3py's Boltzmann equation, with our own sum over the three lowest branches. HSE06 and PBEsol take part of their force constants from r²SCAN, so the three aren't independent. Scattering by free carriers is left out, and for dopants that give them the measured added resistivity is typically four times r²SCAN's. For other impurities r²SCAN's is typically off by a factor of 1.6, either way. Both missed our pass mark of 1.5. Defects nearly always lower the conductivity, so the tally of signs says little here."]}, {"quantity": "the guest's mean stiffness against being moved alone, as a change in per cent from that of the atom that it replaces", "methods_and_checks": ["Each value is from VASP's force constants in that method, our T-matrix for one defect, and phono3py's Boltzmann equation, with our own sum over the three lowest branches. HSE06 and PBEsol take part of their force constants from r²SCAN, so the three aren't independent. Scattering by free carriers is left out, and for dopants that give them the measured added resistivity is typically four times r²SCAN's. For other impurities r²SCAN's is typically off by a factor of 1.6, either way. Both missed our pass mark of 1.5."]}]}